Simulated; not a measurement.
{"material": "amorphous SiO₂/largely crystalline HfO₂ with an oxide layer of 75% V and 25% Sn", "family": "dipole layers between amorphous silica and largely crystalline hafnia", "design": {"dopant": "Sn", "codopant": "V", "share": 75}, "added_cations_1e14_per_cm2": {"Sn": 1.81, "V": 5.44}, "method": "Learned potentials made this structure. NEP89 quenched the two films, and PET-MAD relaxed them, and then, with every mass set to 25 u, melted the middle of the stack at 5000 K, held it at 3200 K for 4.5 ps, cooled it to 1400 K in 9 ps and then to 100 K, and relaxed it. r²SCAN at 500 eV (PAW, Γ point, dipole correction) then relaxed it for up to 12 steps, towards 0.12 eV/Å. Atoms tagged 0 stayed where the potentials put them, and those tagged 2 moved as one body. The undoped stacks' and crystalline oxides' values were calculated beforehand in the DFT code, with the same PAW files. A threshold shift is the vacuum step of a blank, which is the same stack with a layer of HfO₂, less this stack's.", "check_against_measurements": "This method missed its check: for six elements, differences between mean shifts were 0.32 V off, where 0.25 was allowed and predicting no change gives 0.44. That supports a large change's direction, and not its size. The other quantities are unchecked. No measured shift was compared for Sn. No measured shift was compared for V.", "limits": "There is no silicon channel, gate metal or fixed charge, and the layer was put at the interface by hand. The potentials have no explicit long-range electrostatics. PET-MAD's energies favour large dipoles more than r²SCAN's do, so it probably exaggerates differences between layers. The slab's free faces can set its gap. The melt's height is fixed by an assumed volume for each oxide, which the added thickness mostly repeats.", "note": "This is one small glass. Its step scatters from glass to glass by 0.6 to 1.2 V, depending on the layer, so only the mean of many is a prediction. A state's shares are as the DFT code divides it among the atoms, and another division would give other shares.", "zero_of_the_shifts": "The blank only adds HfO₂ to HfO₂, which should shift nothing, yet its vacuum step lies 0.26 ± 0.05 V from that of the stack with no layer, for an unknown cause. So the zero of these shifts is unsure by about that much, and those from the blank were mostly more negative than the measured ones. This layer's mean shift is negative from the blank and positive from the stack with no layer, so the calculation doesn't show which way it moves a threshold.", "threshold_shift_of_all_cells_V": {"mean": -0.144, "standard_error": 0.078, "cells": 119, "mean_from_the_stack_with_no_layer": 0.134}, "r2SCAN": {"vacuum_step_hafnia_less_silica_eV": -1.68, "slab_gap_eV": 1.913, "highest_filled_state_shares": {"Si": 0.0, "O": 0.94, "Hf": 0.05, "Sn": 0.0, "V": 0.0}, "lowest_empty_state_shares": {"Si": 0.0, "O": 0.23, "Hf": 0.01, "Sn": 0.0, "V": 0.76}, "threshold_shift_V": -0.625, "largest_force_left_eV_per_angstrom": 0.154, "dopants": {"Sn": {"effective_coordination_number": 4.28, "oxygen_bond_angstrom": 2.002, "share_of_its_oxygens_on_Si": 0.38, "share_of_its_oxygens_on_Hf": 0.38}, "V": {"effective_coordination_number": 4.06, "oxygen_bond_angstrom": 1.746, "share_of_its_oxygens_on_Si": 0.29, "share_of_its_oxygens_on_Hf": 0.42}}, "Si_O_Si_bridges": 43, "oxygens_on_one_Si": 10, "O_O_bonds": 0}, "structure_from_the_learned_potentials": {"cell_angstrom": [10.5, 10.5, 30.0], "elements": "Si O Si Si Si O O Si O O Si O O O O O Si O Si O O O O Si O Si Si O O O O Si O O O Si Si Si O O O Si Si Si Si O Si O O O O O O Si O O Si O O O O O O O O O Si O O Si O O Hf Hf O O O O Hf O Hf O O O O O O O Hf O O O O Hf Hf O O O Hf Hf O O Hf Hf O O O Hf O O O O O O O Hf Hf O Hf O O O O O O O O Hf O Hf O Hf Hf O O Hf O Hf O Hf O Hf Hf O O O O Sn O O O V V O O O V Sn O O V O V O V O O O O O O", "tags": "000101000001100001110101011000110100001110110110101011000011010011101011212221211122111211212222122122212211221122212211112211121211211221221111111111111111111111111111111", "positions_angstrom": [[4.517, 4.554, 6.313], [3.075, 4.313, 7.006], [4.161, 9.939, 6.33], [5.439, 8.639, 13.267], [8.043, 7.101, 6.396], [4.246, 0.737, 10.383], [4.951, 3.144, 5.656], [3.866, 0.668, 8.811], [1.1, 3.578, 8.673], [8.564, 9.489, 8.761], [5.426, 1.963, 6.673], [10.251, 8.221, 12.77], [8.099, 2.777, 12.334], [9.339, 2.092, 8.401], [1.422, 2.11, 6.566], [8.844, 5.83, 5.799], [1.598, 0.598, 7.146], [8.55, 0.521, 11.024], [4.414, 0.954, 11.998], [1.657, 5.02, 12.54], [9.036, 8.365, 6.458], [6.154, 4.667, 11.922], [6.899, 2.22, 7.239], [0.852, 4.79, 13.927], [2.257, 0.732, 8.625], [5.399, 5.988, 11.35], [0.842, 8.598, 11.62], [7.51, 6.721, 7.893], [4.508, 1.939, 8.027], [8.569, 0.456, 6.504], [1.693, 7.321, 11.131], [2.508, 6.305, 12.1], [5.689, 4.797, 7.42], [0.241, 6.154, 14.516], [2.621, 10.382, 6.11], [6.006, 6.187, 8.192], [9.541, 4.578, 6.514], [8.461, 1.982, 7.02], [3.347, 4.415, 17.415], [5.841, 6.168, 9.799], [2.767, 7.191, 13.425], [9.264, 9.726, 7.294], [6.593, 3.291, 12.694], [2.247, 5.178, 16.42], [1.624, 3.633, 7.12], [2.976, 1.409, 12.677], [1.47, 0.776, 12.821], [5.227, 0.574, 5.858], [5.548, 7.354, 12.261], [0.638, 4.596, 6.255], [0.295, 1.683, 12.144], [5.017, 7.252, 7.471], [1.738, 9.817, 12.155], [3.083, 7.782, 14.895], [9.304, 4.631, 8.148], [4.519, 5.859, 5.322], [5.155, 7.275, 5.845], [0.322, 10.137, 7.339], [6.54, 0.255, 15.694], [4.913, 10.006, 12.58], [6.736, 7.377, 5.461], [3.801, 5.738, 11.348], [4.384, 8.617, 5.423], [4.37, 9.854, 7.969], [10.138, 3.835, 13.407], [9.844, 3.576, 10.625], [9.71, 2.92, 12.113], [8.979, 3.137, 5.998], [1.901, 4.269, 15.091], [10.008, 3.449, 9.033], [0.751, 0.603, 16.924], [6.974, 8.851, 13.849], [3.759, 2.917, 23.158], [2.008, 6.531, 20.583], [9.002, 1.506, 22.673], [3.761, 1.545, 24.632], [2.011, 4.035, 22.856], [3.958, 0.117, 20.456], [0.26, 2.92, 23.153], [8.985, 7.849, 19.113], [5.514, 1.479, 20.491], [7.41, 2.957, 17.336], [5.507, 1.506, 22.672], [3.757, 6.805, 24.603], [0.801, 5.478, 17.16], [0.316, 7.919, 20.954], [5.133, 3.119, 19.154], [2.014, 9.292, 22.844], [5.565, 6.595, 20.429], [8.312, 5.701, 16.337], [7.259, 4.366, 24.677], [0.188, 5.4, 20.922], [3.756, 4.363, 24.678], [0.262, 8.175, 23.124], [5.507, 5.513, 24.242], [9.008, 4.032, 22.861], [0.098, 8.528, 16.989], [3.765, 9.601, 24.662], [9.012, 0.25, 24.25], [0.25, 9.081, 19.232], [5.507, 4.033, 22.866], [0.261, 4.365, 24.671], [7.262, 8.172, 23.128], [0.263, 3.971, 19.476], [0.258, 6.805, 24.596], [5.505, 6.76, 22.65], [3.72, 2.553, 21.077], [8.935, 6.44, 20.58], [5.516, 9.29, 22.847], [2.011, 6.765, 22.646], [0.026, 9.177, 10.366], [7.318, 8.732, 17.084], [7.256, 1.547, 24.634], [0.263, 9.603, 24.662], [0.261, 1.546, 24.623], [9.039, 1.21, 20.548], [3.763, 8.172, 23.126], [7.256, 6.805, 24.605], [7.095, 4.141, 19.135], [3.699, 7.809, 20.961], [8.986, 10.414, 18.748], [6.017, 5.657, 18.687], [9.003, 6.761, 22.647], [7.266, 9.602, 24.668], [7.209, 5.361, 20.873], [9.585, 2.34, 18.864], [4.404, 1.742, 16.736], [2.011, 5.513, 24.235], [1.946, 5.001, 19.307], [7.256, 2.919, 23.159], [0.292, 2.651, 21.033], [7.329, 9.154, 19.309], [9.009, 5.513, 24.237], [1.93, 10.306, 19.063], [7.285, 7.904, 20.987], [5.514, 0.251, 24.251], [2.015, 1.509, 22.671], [8.908, 1.499, 17.198], [9.012, 9.29, 22.845], [2.015, 0.251, 24.248], [0.185, 0.087, 20.741], [2.08, 1.218, 20.547], [3.58, 9.068, 19.165], [5.5, 8.274, 19.191], [7.989, 8.387, 11.473], [9.006, 4.929, 19.079], [0.882, 0.478, 14.325], [9.977, 6.75, 16.236], [4.594, 8.351, 14.64], [7.296, 2.672, 20.759], [1.97, 7.792, 18.99], [3.491, 3.913, 19.115], [0.62, 9.978, 15.781], [2.988, 6.572, 15.978], [6.095, 0.526, 18.582], [9.513, 2.694, 15.785], [8.812, 9.565, 10.466], [8.0, 3.936, 15.607], [5.508, 2.117, 12.334], [8.843, 8.038, 14.978], [5.242, 0.433, 16.997], [7.274, 0.115, 20.745], [7.676, 9.363, 15.619], [4.14, 9.648, 17.285], [8.553, 7.8, 13.112], [3.949, 5.255, 20.349], [2.07, 8.967, 15.357], [6.6, 3.618, 14.3], [8.284, 6.252, 13.031], [2.16, 2.66, 19.073], [9.114, 10.386, 15.803]]}, "structure_after_r2SCAN": {"cell_angstrom": [10.5, 10.5, 30.0], "elements": "Si O Si Si Si O O Si O O Si O O O O O Si O Si O O O O Si O Si Si O O O O Si O O O Si Si Si O O O Si Si Si Si O Si O O O O O O Si O O Si O O O O O O O O O Si O O Si O O Hf Hf O O O O Hf O Hf O O O O O O O Hf O O O O Hf Hf O O O Hf Hf O O Hf Hf O O O Hf O O O O O O O Hf Hf O Hf O O O O O O O O Hf O Hf O Hf Hf O O Hf O Hf O Hf O Hf Hf O O O O Sn O O O V V O O O V Sn O O V O V O V O O O O O O", "tags": "000101000001100001110101011000110100001110110110101011000011010011101011212221211122111211212222122122212211221122212211112211121211211221221111111111111111111111111111111", "positions_angstrom": [[4.517, 4.554, 6.313], [3.075, 4.313, 7.006], [4.161, 9.939, 6.33], [5.651, 8.21, 13.088], [8.043, 7.101, 6.396], [4.34, 0.584, 10.335], [4.951, 3.144, 5.656], [3.866, 0.668, 8.811], [1.1, 3.578, 8.673], [8.564, 9.489, 8.761], [5.426, 1.963, 6.673], [10.514, 7.59, 12.392], [8.265, 2.25, 12.154], [9.339, 2.092, 8.401], [1.422, 2.11, 6.566], [8.844, 5.83, 5.799], [1.598, 0.598, 7.146], [9.207, -0.396, 11.356], [4.548, 0.552, 11.943], [1.617, 4.738, 12.329], [9.036, 8.365, 6.458], [6.391, 4.199, 11.672], [6.899, 2.22, 7.239], [0.968, 4.485, 13.788], [2.257, 0.732, 8.625], [5.537, 5.527, 11.271], [1.027, 8.096, 11.208], [7.51, 6.721, 7.893], [4.508, 1.939, 8.027], [8.569, 0.456, 6.504], [2.128, 6.965, 10.884], [2.689, 5.88, 11.948], [5.689, 4.797, 7.42], [0.406, 5.807, 14.483], [2.621, 10.382, 6.11], [6.006, 6.187, 8.192], [9.541, 4.578, 6.514], [8.461, 1.982, 7.02], [3.622, 3.992, 17.109], [5.865, 5.994, 9.767], [2.952, 6.743, 13.278], [9.264, 9.726, 7.294], [6.778, 2.853, 12.528], [2.481, 4.776, 16.201], [1.624, 3.633, 7.12], [3.084, 0.859, 12.617], [1.525, 0.364, 12.469], [5.227, 0.574, 5.858], [5.673, 6.858, 12.2], [0.638, 4.596, 6.255], [0.535, 1.543, 11.912], [5.017, 7.252, 7.471], [1.656, 9.545, 11.525], [3.317, 7.385, 14.707], [9.304, 4.631, 8.148], [4.519, 5.859, 5.322], [5.155, 7.275, 5.845], [0.322, 10.137, 7.339], [6.763, -0.135, 15.25], [5.094, 9.557, 12.363], [6.736, 7.377, 5.461], [3.974, 5.122, 11.363], [4.384, 8.617, 5.423], [4.37, 9.854, 7.969], [10.162, 3.545, 13.357], [9.862, 3.526, 10.625], [9.838, 2.649, 11.992], [8.979, 3.137, 5.998], [2.102, 3.925, 14.84], [10.008, 3.449, 9.033], [1.111, 0.225, 16.485], [7.226, 8.406, 13.545], [4.08, 2.524, 22.745], [2.342, 6.117, 20.198], [9.323, 1.114, 22.26], [4.082, 1.152, 24.22], [2.333, 3.642, 22.443], [4.282, -0.246, 20.027], [0.581, 2.528, 22.741], [9.321, 7.332, 18.565], [5.86, 1.077, 20.077], [7.67, 2.602, 16.936], [5.828, 1.114, 22.259], [4.078, 6.412, 24.191], [1.036, 4.988, 17.016], [0.588, 7.516, 20.55], [5.487, 2.721, 18.772], [2.335, 8.899, 22.431], [5.879, 6.207, 20.026], [8.519, 5.295, 16.104], [7.58, 3.973, 24.264], [0.489, 5.005, 20.478], [4.077, 3.97, 24.266], [0.583, 7.782, 22.712], [5.828, 5.12, 23.829], [9.329, 3.639, 22.449], [0.402, 8.168, 16.689], [4.086, 9.208, 24.25], [9.333, -0.142, 23.837], [0.568, 8.691, 18.868], [5.828, 3.64, 22.454], [0.582, 3.973, 24.258], [7.583, 7.779, 22.716], [0.546, 3.578, 19.025], [0.58, 6.412, 24.183], [5.826, 6.367, 22.237], [4.0, 2.211, 20.62], [9.245, 6.022, 20.162], [5.838, 8.897, 22.434], [2.332, 6.372, 22.233], [0.078, 8.223, 9.903], [7.532, 8.354, 16.725], [7.578, 1.154, 24.221], [0.584, 9.21, 24.25], [0.582, 1.153, 24.211], [9.345, 0.808, 20.175], [4.084, 7.78, 22.713], [7.578, 6.413, 24.192], [7.375, 3.77, 18.726], [4.01, 7.429, 20.566], [9.312, 9.98, 18.398], [6.328, 5.309, 18.289], [9.324, 6.369, 22.234], [7.587, 9.209, 24.255], [7.506, 4.962, 20.48], [9.848, 1.928, 18.496], [4.702, 1.374, 16.373], [2.332, 5.12, 23.822], [2.314, 4.479, 19.088], [7.578, 2.526, 22.747], [0.61, 2.258, 20.616], [7.643, 8.743, 18.894], [9.33, 5.12, 23.824], [2.222, 9.886, 18.684], [7.668, 7.513, 20.553], [5.835, -0.142, 23.838], [2.336, 1.116, 22.258], [9.057, 1.1, 16.887], [9.333, 8.897, 22.432], [2.336, -0.142, 23.836], [0.496, -0.31, 20.37], [2.366, 0.825, 20.138], [3.883, 8.672, 18.787], [5.81, 7.918, 18.825], [8.119, 7.676, 11.218], [9.292, 4.526, 18.673], [0.856, -0.117, 13.865], [10.138, 6.387, 16.22], [4.834, 7.936, 14.469], [7.624, 2.272, 20.371], [2.286, 7.358, 18.609], [3.804, 3.438, 18.815], [0.86, 9.554, 15.438], [3.164, 6.218, 15.826], [6.505, 0.182, 18.133], [9.869, 2.286, 15.581], [9.007, 8.901, 10.336], [8.417, 3.573, 15.231], [5.645, 1.694, 12.331], [9.124, 7.673, 14.704], [5.54, 0.061, 16.603], [7.561, -0.289, 20.343], [7.932, 8.985, 15.268], [4.44, 9.29, 16.935], [8.814, 7.277, 12.883], [4.304, 4.873, 20.007], [2.361, 8.64, 15.065], [6.883, 3.282, 14.093], [8.479, 5.741, 12.962], [2.463, 2.19, 18.628], [9.335, 10.01, 15.537]]}, "run_times": ["melt and quench of 2 cells with the learned potential PET-MAD, 64 runs (171 atoms): 2,137 to 6,844 s each on 4 vCPUs (AMD EPYC, Intel Xeon).", "r²SCAN relaxation, 128 runs (171 atoms): 112 to 1,856 s each on 16 vCPUs (AMD EPYC, Intel Xeon).", "HSE06 single point, 4 runs (171 atoms): 634 to 1,281 s each on 16 vCPUs (AMD EPYC, Intel Xeon)."]}